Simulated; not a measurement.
{"formula": "Nb2Zn3Al", "space_group": "R-3m", "property": "surface energy and work function", "of": {"face": "(1 0 -1 1)", "terminations": ["Nb, with Zn at 0.52 Å beneath it as cut", "Zn2Al, with Nb at 1.53 Å beneath it as cut"]}, "method": {"name": "r²SCAN on a slab", "program": "dft", "known_error": "In our r²SCAN tests, work functions were 0.2 eV too low on average and up to 0.7 (37 faces of 16 crystals), and five elements' mean surface energies within 21% of measurement; compounds' are untested."}, "notes": ["The surface stress is rough: in our test on one face of a metal, it went from 0.8 to 1.9 N/m with the mesh and the thickness.", "The slab's two sides differ, so its energy and stress are their means, and any pair of numbers is in the order of the terminations.", "The slab is bare and stoichiometric. A learned potential (PET-OMat) chose its cut and starting positions, from which r²SCAN relaxed it, with its middle held. A reconstruction may have been missed, and no other thickness was tried."], "structure": {"cell": {"a": 5.003, "c": 12.418}, "sites": [["Nb", "6c", 0, 0, 0.3728], ["Zn", "9d", 0.5, 0, 0.5], ["Al", "3a", 0, 0, 0]], "relaxed_in": "r²SCAN", "starting_structure": "a calculated one from the Alexandria database", "slab": {"atoms": 24, "thickness_A": 16.4, "surface_cell": {"a": 5.0, "b": 5.05, "gamma": 119.7}}}, "values": {"mean_surface_energy_J_per_m2": 2.09, "work_function_eV": [3.92, 4.58], "mean_tensile_surface_stress_averaged_over_directions_N_per_m": 2.0, "outer_atoms_move_out_from_slab_middle_A": [{"Nb": -0.2}, {"Al": -0.04, "Zn": -0.07}]}, "ground_state": {"method": "r²SCAN", "program": "dft", "energy_above_hull_meV_per_atom": 0, "magnetic_order": "none"}, "notes_on_the_results": {"notes": ["The cut breaks 27.4 Nb–Zn (2.94 to 2.96 Å), 13.7 Nb–Al (2.93 Å), 9.1 Zn–Zn (2.50 Å), 4.6 Nb–Nb (3.05 Å) and 4.6 Zn–Al (2.52 Å) bonds per nm², for the two new faces together."]}, "run_times": {"this_property": ["The learned potential PET-OMat, first guess at the structure, which DFT may not use (6 atoms): 9 s on 4 vCPUs (AMD EPYC).", "The learned potential PET-OMat, screening and relaxations of candidate slabs, 3 runs (at most 112 atoms): from 46 s (1 face) to 3.4 min (12 faces) on 16 vCPUs (AMD EPYC), summing to 5.0 min.", "r²SCAN relaxation in a fixed cell, 5 runs (cell with vacuum): from 23 s (24 atoms, 64 k-points, 5 steps) to 2.1 min (48 atoms, 36 k-points, 5 steps) on 16 vCPUs (Intel Xeon), summing to 7.2 min.", "r²SCAN single point, 7 runs: from 21 s (12 atoms, 1,216 k-points) to 2.0 min (48 atoms, 64 k-points, cell with vacuum) on 16 vCPUs, summing to 7.2 min.", "r²SCAN single point, 3 runs (6 atoms): from 39 s (1,936 k-points) to 79 s (2,299 k-points) on 4 vCPUs (Intel Xeon), summing to 3.1 min.", "Together these used 5.4 vCPU-hours.", "These runs were for 5 cuts of its faces together."]}}